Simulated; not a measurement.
{"formula": "GdRu4Sn6", "space_group": "I-42m", "property": "electric field gradients and quadrupole couplings", "method": {"name": "r²SCAN", "program": "dft", "known_error": "In our tests on 74 crystals, none a known magnet or with a U, 83 quadrupole couplings lay typically 10% from the measured ones, but small ones can be far off, and in four salts with nearly degenerate d orbitals Fe's Mössbauer splittings were mostly 1.6 to 3 times too large."}, "notes": ["The gradients are for atoms at rest. Vzz is the tensor's principal value of largest size. A coupling is the size of eQVzz/h, for the isotope's tabulated quadrupole moment Q (Stone, IAEA, INDC(NDS)-0833, 2021). A site's number counts its element's sites in the structure's order.", "Spin–orbit coupling is left out, which can move the gradients at and beside Gd and Sn. In our tests it moved some heavy elements' by next to nothing, and Bi's in Bi₂Se₃ by over half.", "The gradient at Gd is less sure than the known error says: in our tests on three metals, Gd's was 0.4 to 1.6 times the measured one.", "The gradients are those of the magnetic state, whose order, uneven filling of the orbitals or slight distortion can give a site a gradient or an asymmetry that the structure's symmetry forbids. Where it makes a site's atoms differ, the largest is given. An NQR line leaves out the hyperfine field of that order, which would split it.", "The remaining notes are on the crystal's structure and ground state.", "r²SCAN can choose the wrong magnetic order in a metal."], "caution": "Some of these results are doubtful; see the notes after them.", "values": {"sites": {"Gd": {"Vzz_1e21_V_per_m2": 18.8, "asymmetry": 0.0, "Vzz_axis": "along c", "isotope": "155Gd", "quadrupole_coupling_size_MHz": 579, "highest_NQR_line_MHz": 289}, "Ru": {"Vzz_1e21_V_per_m2": 5.39, "asymmetry": 0.17, "isotope": "101Ru", "quadrupole_coupling_size_MHz": 59.9, "highest_NQR_line_MHz": 17.9}, "Sn1": {"Vzz_1e21_V_per_m2": 23.1, "asymmetry": 0.78}, "Sn2": {"Vzz_1e21_V_per_m2": -26.7, "asymmetry": 0.04}}}, "structure": {"cell": {"a": 6.876, "c": 9.801}, "sites": [["Gd", "2a", 0, 0, 0], ["Ru", "8i", 0.1737, 0.1737, 0.4224], ["Sn", "4c", 0, 0.5, 0], ["Sn", "8i", 0.175, 0.175, 0.7058]], "relaxed_in": "r²SCAN", "starting_structure": "a calculated one from the Materials Project"}, "ground_state": {"method": "r²SCAN", "program": "dft", "energy_above_hull_meV_per_atom": 0, "magnetic_order": "antiferromagnetic", "kind_of_order_is_decided_in_this_method": false}, "notes_on_the_results": {"notes": ["At Ru, Sn1 and Sn2, a coarser mesh of k-points may change the gradient by up to a quarter, or by 0.04 × 10²¹ V/m² where it is small.", "The remaining notes are on the crystal's structure and ground state.", "The magnetic order is undecided, since the lowest states are too close to rank with confidence."]}, "run_times": {"this_property": ["r²SCAN single point with electric field gradients, 3 runs (22 atoms, spin-polarised): from 4.0 min (192 k-points) to 12 min (392 k-points) on 16 vCPUs (AMD EPYC), summing to 27 min."]}}